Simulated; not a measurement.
{"formula": "La2Cu3Au", "space_group": "Fmmm", "property": "Mössbauer parameters", "of": {"nucleus": "197Au"}, "method": {"name": "r²SCAN", "program": "dft", "known_error": "Those of linear gold(I) were 11 to 38% too small, and those of square-planar gold(III) up to 1.9 mm/s off, most of all where the measured one is near zero."}, "notes": ["Spin–orbit coupling is left out, which can move the gradients at and beside Au. In our tests it moved some heavy elements' by next to nothing, and Bi's in Bi₂Se₃ by over half.", "The line was fitted to shifts from −1.47 to +2.45 mm/s, so one outside that range may be further off."], "values": {"sites": {"Au": {"isomer_shift_mm_per_s": null, "quadrupole_splitting_mm_per_s": 3.24, "Vzz_1e21_V_per_m2": 30.5, "asymmetry": 0.03, "Vzz_axis": "along a"}}}, "structure": {"cell": {"a": 7.75, "b": 8.803, "c": 15.251}, "sites": [["La", "8f", 0.25, 0.25, 0.25], ["La", "8g", 0.2487, 0, 0], ["Cu", "8i", 0, 0, 0.1612], ["Cu", "16m", 0, 0.2413, 0.0806], ["Au", "8i", 0, 0, 0.333]], "relaxed_in": "r²SCAN", "starting_structure": "a calculated one from the Alexandria database"}, "ground_state": {"method": "r²SCAN", "program": "dft", "energy_above_hull_meV_per_atom": 12, "magnetic_order": "none"}, "notes_on_the_results": {"notes": ["The parameters are for atoms at rest. Velocities are for the γ ray of 77.3 keV. The splitting has the sign of eQVzz, for the ground level's tabulated quadrupole moment Q of +547 mb (Stone, IAEA, INDC(NDS)-0833, 2021).", "At Au the isomer shift comes out as +6.68 mm/s.", "By Löwdin's projections in the DFT code, Au's d orbitals hold 9.61 electrons, and dxy + dx²−y² − (dxz + dyz)/2 − dz² is −0.01, with z along the axis of Vzz. These counts move charge from anions to cations, so they compare only between sites with like neighbours, and to about 0.03 electron. A positive imbalance makes Vzz more positive, but uneven p orbitals, which aren't counted, often outweigh it.", "The isomer shift is against a source in Pt, from the density at the nucleus by a straight line that is fitted to the measured shifts of 12 sites. It misses those by nearly a fifth of their range, so the shift isn't given as a value."]}, "run_times": {"this_property": ["r²SCAN single point with electric field gradients (12 atoms, 720 k-points): 7.1 min on 4 vCPUs (Intel Xeon).", "r²SCAN single point with electric field gradients on a coarser k-mesh as a check (12 atoms, 400 k-points): 92 s on 4 vCPUs (Intel Xeon).", "r²SCAN single point (12 atoms, 400 k-points): 22 s on 16 vCPUs (AMD EPYC).", "Together these used 40 vCPU-minutes."]}}